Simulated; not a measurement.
{"formula": "Ca5MnPb3", "space_group": "P6_3/mcm", "property": "plasma frequency and Fermi velocity", "method": {"name": "r²SCAN", "program": "The DFT code and BoltzTraP2 26.3.1", "known_error": "In our tests on 28 metals, its plasma frequencies missed the measured ones by 13% in the median and were mostly too high, most of all in the magnets Fe and FeSn, at 1.7 and 2.6 times the measured."}, "notes": ["BoltzTraP2 interpolated the bands from 1045 irreducible k-points. The sums over the Fermi surface are at 300 K, without spin–orbit coupling. The plasma frequency is Drude's, unscreened. All electrons are taken to have one mean free path λ, which isn't calculated. Correlations that make electrons heavier are left out.", "These are the figures of the magnetic order that is given, and can change much with that order.", "The remaining notes are on the crystal's structure and ground state.", "r²SCAN can give a metal moments that are too large, or that the real one lacks, and can choose the wrong order."], "structure": {"cell": {"a": 9.403, "c": 6.919}, "sites": [["Ca", "4d", "1/3", "2/3", 0], ["Ca", "6g", 0.3001, 0, 0.25], ["Mn", "2b", 0, 0, 0], ["Pb", "6g", 0.6441, 0, 0.25]], "relaxed_in": "r²SCAN", "starting_structure": "a calculated one from the Materials Project"}, "values": {"plasma_frequency_eV": 1.95, "rms_fermi_velocity_1e5_m_per_s": 3.61, "resistivity_times_mean_free_path_1e-16_ohm_m2": 52.5, "lowest_plasma_frequency_eV": 1.67, "highest_plasma_frequency_eV": 2.41, "resistivity_times_mean_free_path_along_best_axis_1e-16_ohm_m2": 35.6, "resistivity_times_mean_free_path_along_worst_axis_1e-16_ohm_m2": 68.9}, "ground_state": {"method": "r²SCAN", "program": "dft", "energy_above_hull_meV_per_atom": 125, "magnetic_order": "antiferromagnetic"}, "notes_on_the_results": {"notes": ["The plasma frequency is 1.67 eV in the ab plane and 2.41 along c, with a root mean square of 1.95. On their own k-mesh, these sums have 0.33 states per eV and atom at the Fermi level.", "The resistivity times λ is 68.9 × 10⁻¹⁶ Ω m² in the ab plane and 35.6 along c, with a harmonic mean of 52.5."]}, "run_times": {"this_property": ["r²SCAN single point with band energies, 10 runs (18 atoms, 189 k-points, spin-polarised): from 31 s (bands at 26 k-points) to 2.1 min (bands at 522 k-points) on 16 vCPUs (AMD EPYC), summing to 15 min.", "BoltzTraP2, band interpolation and Boltzmann transport, 5 runs (18 atoms, 12 bands): from 2 s (26 irreducible k-points) to 11 s (1,045 irreducible k-points) on 4 vCPUs (AMD EPYC), summing to 22 s.", "Together these used 4.0 vCPU-hours."]}}